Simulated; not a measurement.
{"formula": "C11H9N5OS", "space_group": "P-1", "property": "refractive index and optical absorption", "method": {"name": "r²SCAN+rVV10 by independent particles, moved to HSE06's gap, without excitons, local fields, phonons or spin–orbit coupling", "program": "dft", "known_error": "In our tests on three crystals of molecules or rare-gas atoms the refractive index was 6 to 9% too high, partly because their relaxed cells are denser than the measured ones."}, "notes": ["Local fields, which are strong in a molecule or a molecular ion, would lower the index most along its bonds, and can halve the birefringence, though they hardly changed a carbonate's.", "The onsets rest on HSE06's gap, which is too narrow in such crystals, and leave out excitons, which lower a real edge and so take back much of that error, or reverse it. In our two tests, that gap lay 0.3 and 0.4 eV above the measured edge of absorption.", "Coordinates of k are in the reciprocal axes of the conventional cell.", "The remaining notes are on the crystal's structure and ground state.", "In a crystal of molecules, the gap in r²SCAN+rVV10 was typically 35 to 45% narrower than by G₀W₀ in our tests."], "values": {"refractive_index_at_long_wavelengths": 1.83, "electronic_permittivity": 3.34, "refractive_index_at_589_nm": 1.88, "refractive_index_at_589_nm_by_polarisation": {"at 16° from a": 1.67, "at 35° from c": 1.91, "at 11° from b": 2.06}, "birefringence_at_long_wavelengths": 0.342, "birefringence_at_589_nm": 0.394, "abbe_number": 20, "onset_of_direct_absorption_at_1_per_μm_eV": 4.29, "onset_above_band_gap_eV": 0.0, "onset_of_direct_absorption_at_10_per_μm_eV": 4.38, "direct_absorption_at_589_nm_per_μm": 0, "efficiency_of_an_ideal_solar_cell_0.5_μm_thick_by_direct_absorption_percent": 0.0}, "structure": {"cell": {"a": 7.825, "b": 8.652, "c": 8.683, "alpha": 106.67, "beta": 97.22, "gamma": 95.15}, "sites": [["C", "2i", 0.0005, 0.3762, 0.2942], ["C", "2i", 0.0232, 0.7873, 0.7973], ["C", "2i", 0.0755, 0.5104, 0.7673], ["C", "2i", 0.1211, 0.8362, 0.9524], ["C", "2i", 0.1761, 0.5595, 0.9222], ["C", "2i", 0.1967, 0.7234, 0.0148], ["C", "2i", 0.2631, 0.4441, 0.9864], ["C", "2i", 0.2884, 0.0376, 0.4586], ["C", "2i", 0.3458, 0.4632, 0.142], ["C", "2i", 0.4201, 0.2204, 0.3688], ["C", "2i", 0.4803, 0.7193, 0.7413], ["H", "2i", 0.0297, 0.123, 0.2532], ["H", "2i", 0.054, 0.3827, 0.6971], ["H", "2i", 0.0791, 0.4155, 0.4141], ["H", "2i", 0.143, 0.9635, 1.0232], ["H", "2i", 0.2745, 0.7635, 0.1348], ["H", "2i", 0.279, 0.219, 0.6846], ["H", "2i", 0.3621, 0.561, 0.2545], ["H", "2i", 0.3929, 0.6105, 0.6687], ["H", "2i", 0.4049, 0.8127, 0.8006], ["O", "2i", 0.3613, 0.0592, 0.3282], ["N", "2i", 0.2839, 0.2929, 0.8926], ["N", "2i", 0.3043, 0.1875, 0.5639], ["N", "2i", 0.3741, 0.2191, 0.9799], ["N", "2i", 0.3881, 0.3022, 0.509], ["N", "2i", 0.4116, 0.3225, 0.1313], ["S", "2i", 0.2046, 0.8609, 0.4699]], "relaxed_in": "r²SCAN+rVV10", "starting_structure": "a measured one from the Crystallography Open Database"}, "ground_state": {"method": "r²SCAN+rVV10", "program": "dft", "energy_above_hull_meV_per_atom": 286, "magnetic_order": "none"}, "notes_on_the_results": {"notes": ["Every transition is moved up by 0.81 eV, which makes the least direct gap 4.29 eV, as in HSE06. That is also its band gap.", "The transition across r²SCAN+rVV10's least direct gap, at a point near k = (−0.1, 0.03, 0.27), is weak: its Kane energy 2|p|²/m is 0.18 eV, as a mean over polarisations. The first transition at that point whose mean Kane energy is 1 eV or more lies 0.74 eV higher. But absorption is strong just above that gap, so the transition across the least direct gap doesn't describe the edge.", "Some polarisation reaches 1 per μm at 4.29 eV, and at 4.42 eV all of them do, a spread of 0.13 eV. The first polarisation lies at 28° from b and the last at 33° from a, 90° apart.", "Up to 11 eV, the mean ε₂, smoothed by 0.1 eV, has 5 peaks, of which the lowest in energy and the most prominent are 5.7 at 5.0 eV, 3.8 at 5.6 eV, 2.0 at 6.7 eV and 1.8 at 9.3 eV.", "The remaining notes are on the crystal's structure and ground state.", "Its volume ends 6% smaller than in the measured structure from which it began. The calculation leaves out thermal and zero-point expansion."]}, "run_times": {"this_property": ["HSE06 single point with band energies (54 atoms, 18 k-points, bands at 8 k-points): 36 s on 32 vCPUs (Intel Xeon).", "r²SCAN+rVV10 single point with independent-particle optics (54 atoms, 36 k-points, 223 bands, k·p interpolation between the k-points): 81 s on 16 vCPUs (Intel Xeon).", "r²SCAN+rVV10 single point with independent-particle optics (54 atoms, 36 k-points, 1 k-point for the optics, 77 empty bands): 22 s on 16 vCPUs (AMD EPYC).", "Together these used 47 vCPU-minutes."]}}